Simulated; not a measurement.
{"series": "Responses to fields and strains: ZrO2 with n Y on cation sites, n Gd on cation sites and n anion vacancies, in a cell of 32 formula units, stress-free", "what_changes": "the number n", "about": "These values are gathered from the members' own records, and the series may have further members that aren't given here. A pair of members is compared in the methods that have both. The methods disagree on it if two put it in opposite orders, each by more than any stated margin, and it's otherwise too close to tell if one is within that margin. Signs are counted likewise. A percentage is null where the mean size is within the margin. Agreement between methods doesn't show that they're right.", "quantities": [{"quantity": "the polar phase's mean static permittivity", "methods_and_checks": ["DFT, for one domain at 0 K, from structures that the learned potential PET-MAD proposed. Each functional has its own relaxations. Against measurements, the static permittivity of stress-free cells in r²SCAN+rVV10 had errors of −31 to +145% (8 values) in HfO2 and its alloys and −11 to +27% (6 values) in ZrO2 and its alloys."], "members": [{"member": "n = 0 (Zr32O64)", "r²SCAN+rVV10": 25.0, "r²SCAN": 25.8, "PBEsol": 26.4, "LDA": 24.5, "HSE06": 24.8}, {"member": "n = 1 (Zr30YGdO63)", "r²SCAN+rVV10": 25.3, "r²SCAN": 26.1, "PBEsol": 26.6, "LDA": 25.0, "HSE06": 25.1}, {"member": "n = 2 (Zr28Y2Gd2O62)", "note": "Its own record lists a doubt. Of two searches for the stress-free polar phase, before any neutral vacancy was added, the less distorted cell was kept, which lay 16% of the way to another phase or variant. The other, at 28%, was 18 meV per formula unit lower in r²SCAN+rVV10.", "r²SCAN+rVV10": 26.3, "r²SCAN": 26.5, "PBEsol": 27.3, "LDA": 30.7, "HSE06": 25.4}], "agreement": {"margin": 0.3, "all methods": {"on_each_member's_sign": {"agree": 3, "disagree": 0}, "on_each_pair's_order": {"disagree": 0, "too_close_to_tell": 2}}, "r²SCAN against r²SCAN+rVV10": {"on_each_member's_sign": {"agree": 3, "disagree": 0}, "on_each_pair's_order": {"agree": 2, "disagree": 0}, "mean_difference": 0.6, "mean_absolute_difference_as_percent_of_the_mean_size": 2.3, "mean_absolute_difference_in_changes_between_members_as_percent_of_their_mean_size": 46.2}, "PBEsol against r²SCAN+rVV10": {"on_each_member's_sign": {"agree": 3, "disagree": 0}, "on_each_pair's_order": {"agree": 2, "disagree": 0}, "mean_difference": 1.23, "mean_absolute_difference_as_percent_of_the_mean_size": 4.8, "mean_absolute_difference_in_changes_between_members_as_percent_of_their_mean_size": 30.8}, "LDA against r²SCAN+rVV10": {"on_each_member's_sign": {"agree": 3, "disagree": 0}, "on_each_pair's_order": {"agree": 2, "disagree": 0}, "mean_difference": 1.2, "mean_absolute_difference_as_percent_of_the_mean_size": 6.8, "mean_absolute_difference_in_changes_between_members_as_percent_of_their_mean_size": 376.9}, "HSE06 against r²SCAN+rVV10": {"on_each_member's_sign": {"agree": 3, "disagree": 0}, "on_each_pair's_order": {"disagree": 0, "too_close_to_tell": 2}, "mean_difference": -0.433, "mean_absolute_difference_as_percent_of_the_mean_size": 1.7, "mean_absolute_difference_in_changes_between_members_as_percent_of_their_mean_size": 53.8}}}, {"quantity": "the polar phase's e33, in C/m²", "methods_and_checks": ["DFT, for one domain at 0 K, from structures that the learned potential PET-MAD proposed. Each functional has its own relaxations. Signs are for an axis along the polarisation, as counted from the fluorite structure. This quantity wasn't checked against measurements in HfO2 or ZrO2."], "members": [{"member": "n = 0 (Zr32O64)", "r²SCAN+rVV10": -1.66, "r²SCAN": -1.48, "PBEsol": -1.56, "LDA": -1.78, "HSE06": -1.41}, {"member": "n = 1 (Zr30YGdO63)", "r²SCAN+rVV10": -1.59, "r²SCAN": -1.38, "PBEsol": -1.46, "LDA": -1.7, "HSE06": -1.27}, {"member": "n = 2 (Zr28Y2Gd2O62)", "note": "Its own record lists a doubt. Of two searches for the stress-free polar phase, before any neutral vacancy was added, the less distorted cell was kept, which lay 16% of the way to another phase or variant. The other, at 28%, was 18 meV per formula unit lower in r²SCAN+rVV10.", "r²SCAN": -0.83, "PBEsol": -0.95, "LDA": -0.7, "HSE06": -0.72}]}, {"quantity": "the polar phase's d33 with its plane clamped, in pm/V", "methods_and_checks": ["DFT, for one domain at 0 K, from structures that the learned potential PET-MAD proposed. Each functional has its own relaxations. Signs are for an axis along the polarisation, as counted from the fluorite structure. This quantity wasn't checked against measurements in HfO2 or ZrO2."], "members": [{"member": "n = 0 (Zr32O64)", "r²SCAN+rVV10": -4.43, "r²SCAN": -3.9, "PBEsol": -4.29, "LDA": -4.76, "HSE06": -3.56}, {"member": "n = 1 (Zr30YGdO63)", "r²SCAN+rVV10": -4.4, "r²SCAN": -3.76, "PBEsol": -4.13, "LDA": -4.65, "HSE06": -3.32}, {"member": "n = 2 (Zr28Y2Gd2O62)", "note": "Its own record lists a doubt. Of two searches for the stress-free polar phase, before any neutral vacancy was added, the less distorted cell was kept, which lay 16% of the way to another phase or variant. The other, at 28%, was 18 meV per formula unit lower in r²SCAN+rVV10.", "r²SCAN": -2.19, "PBEsol": -2.59, "LDA": -1.74, "HSE06": -1.86}]}, {"quantity": "the tetragonal phase's mean static permittivity", "methods_and_checks": ["DFT, for one domain at 0 K, from structures that the learned potential PET-MAD proposed. Each functional has its own relaxations. Against measurements, the static permittivity of stress-free cells in r²SCAN+rVV10 had errors of −31 to +145% (8 values) in HfO2 and its alloys and −11 to +27% (6 values) in ZrO2 and its alloys."], "members": [{"member": "n = 0 (Zr32O64)", "r²SCAN+rVV10": 48.7, "r²SCAN": 56.8, "PBEsol": 51.5, "LDA": 40.2, "HSE06": 52.3}, {"member": "n = 1 (Zr30YGdO63)", "r²SCAN+rVV10": 41.3, "r²SCAN": 47.2, "PBEsol": 43.6, "LDA": 35.9, "HSE06": 44.1}, {"member": "n = 2 (Zr28Y2Gd2O62)", "note": "In r²SCAN and HSE06 the tetragonal cell has distorted with the cell's own period, and only 67% of the Hf and Zr that could have eight bonds keep them. That can halve its permittivity. The other methods are in a less distorted form.", "r²SCAN+rVV10": 34.5, "r²SCAN": 35.2, "PBEsol": 36.3, "LDA": 33.2, "HSE06": 32.8}], "agreement": {"margin": 0.4, "all methods": {"on_each_member's_sign": {"agree": 3, "disagree": 0}, "on_each_pair's_order": {"agree": 3, "disagree": 0}}, "r²SCAN against r²SCAN+rVV10": {"on_each_member's_sign": {"agree": 3, "disagree": 0}, "on_each_pair's_order": {"agree": 3, "disagree": 0}, "mean_difference": 4.9, "mean_absolute_difference_as_percent_of_the_mean_size": 11.8, "mean_absolute_difference_in_changes_between_members_as_percent_of_their_mean_size": 52.1}, "PBEsol against r²SCAN+rVV10": {"on_each_member's_sign": {"agree": 3, "disagree": 0}, "on_each_pair's_order": {"agree": 3, "disagree": 0}, "mean_difference": 2.3, "mean_absolute_difference_as_percent_of_the_mean_size": 5.5, "mean_absolute_difference_in_changes_between_members_as_percent_of_their_mean_size": 7.0}, "LDA against r²SCAN+rVV10": {"on_each_member's_sign": {"agree": 3, "disagree": 0}, "on_each_pair's_order": {"agree": 3, "disagree": 0}, "mean_difference": -5.07, "mean_absolute_difference_as_percent_of_the_mean_size": 12.2, "mean_absolute_difference_in_changes_between_members_as_percent_of_their_mean_size": 50.7}, "HSE06 against r²SCAN+rVV10": {"on_each_member's_sign": {"agree": 3, "disagree": 0}, "on_each_pair's_order": {"agree": 3, "disagree": 0}, "mean_difference": 1.57, "mean_absolute_difference_as_percent_of_the_mean_size": 6.5, "mean_absolute_difference_in_changes_between_members_as_percent_of_their_mean_size": 37.3}}}, {"quantity": "the monoclinic phase's mean static permittivity", "methods_and_checks": ["DFT, for one domain at 0 K, from structures that the learned potential PET-MAD proposed. Each functional has its own relaxations. Against measurements, the static permittivity of stress-free cells in r²SCAN+rVV10 had errors of −31 to +145% (8 values) in HfO2 and its alloys and −11 to +27% (6 values) in ZrO2 and its alloys."], "members": [{"member": "n = 0 (Zr32O64)", "r²SCAN+rVV10": 19.8, "r²SCAN": 20.1, "PBEsol": 20.6, "LDA": 19.5, "HSE06": 19.2}, {"member": "n = 1 (Zr30YGdO63)", "r²SCAN+rVV10": 19.4, "r²SCAN": 19.8, "PBEsol": 20.3, "LDA": 19.1, "HSE06": 19.1}, {"member": "n = 2 (Zr28Y2Gd2O62)", "r²SCAN+rVV10": 19.4, "r²SCAN": 19.9, "PBEsol": 20.4, "LDA": 19.1, "HSE06": 19.2}], "agreement": {"margin": 0.2, "all methods": {"on_each_member's_sign": {"agree": 3, "disagree": 0}, "on_each_pair's_order": {"agree": 0, "disagree": 0, "too_close_to_tell": 3}}, "r²SCAN against r²SCAN+rVV10": {"on_each_member's_sign": {"agree": 3, "disagree": 0}, "on_each_pair's_order": {"disagree": 0, "too_close_to_tell": 2}, "mean_difference": 0.4, "mean_absolute_difference_as_percent_of_the_mean_size": 2.0, "mean_absolute_difference_in_changes_between_members_as_percent_of_their_mean_size": 50.0}, "PBEsol against r²SCAN+rVV10": {"on_each_member's_sign": {"agree": 3, "disagree": 0}, "on_each_pair's_order": {"disagree": 0, "too_close_to_tell": 2}, "mean_difference": 0.9, "mean_absolute_difference_as_percent_of_the_mean_size": 4.6, "mean_absolute_difference_in_changes_between_members_as_percent_of_their_mean_size": 50.0}, "LDA against r²SCAN+rVV10": {"on_each_member's_sign": {"agree": 3, "disagree": 0}, "on_each_pair's_order": {"agree": 2, "disagree": 0}, "mean_difference": -0.3, "mean_absolute_difference_as_percent_of_the_mean_size": 1.5, "mean_absolute_difference_in_changes_between_members_as_percent_of_their_mean_size": 0.0}, "HSE06 against r²SCAN+rVV10": {"on_each_member's_sign": {"agree": 3, "disagree": 0}, "on_each_pair's_order": {"agree": 0, "disagree": 0, "too_close_to_tell": 3}, "mean_difference": -0.367, "mean_absolute_difference_as_percent_of_the_mean_size": 1.9, "mean_absolute_difference_in_changes_between_members_as_percent_of_their_mean_size": 100.0}}}]}